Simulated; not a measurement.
{"formula": "Sr2CaAl9", "space_group": "R-3m", "property": "relaxed structure and formation energy", "method": {"name": "r²SCAN", "program": "dft", "known_error": "On alloys and other crystals with few anions or none in our tests, it missed measured formation enthalpies by 0.05 eV per atom and volumes by 1.5% on average. Its competing phases and elements may have used any of our builds. Put on one zero, their energies agreed within 0.13 meV per atom in nine of ten, but about one magnetic run in fifty ended in another state."}, "notes": ["A learned potential took the relaxation's first steps, and DFT finished it. No distortion of lower symmetry was looked for, except any that an order of spins or orbitals brings, so the crystal may be unstable against one.", "The hull is built from a list of measured and predicted phases of these elements, in the same method. Most of those were relaxed by a learned potential and then loosely by DFT, which in a few left the potential's cell as it was.", "The states at the Fermi level are averaged over about 0.1 eV.", "A label such as Al1 counts that element's sites, in the structure's order.", "The formation energy is relative to fcc Sr (ferromagnetic in r²SCAN, unlike the real metal; the moments lower that metal by about 8 meV per Sr atom), fcc Ca and fcc Al.", "Our list of phases has no other structure of this formula, so none was compared."], "values": {"formation_energy_eV_per_atom": -0.226, "energy_above_hull_meV_per_atom": 65, "cohesive_energy_eV_per_atom": 3.39, "band_gap_eV": 0.0, "states_at_fermi_level_per_eV_per_atom": 0.41, "unenhanced_sommerfeld_coefficient_mJ_per_K2_per_mol_of_atoms": 0.96, "density_g_per_cm3": 2.95, "volume_Å3_per_atom": 21.48, "magnetic_order": "none", "dimensions_of_bonding": 3, "is_polar": false, "nearest_neighbours_Å": {"Al–Al": 2.7, "Ca–Al": 3.32, "Sr–Al": 3.33}, "neighbours": {"Sr": "12 Al (6 at 3.33, 3 at 3.39 and 3 at 3.42 Å), 3 Sr at 3.57 Å and 1 Ca at 3.84 Å", "Ca": "18 Al (6 at 3.32 and 12 at 3.59 Å) and 2 Sr at 3.84 Å", "Al1": "6 Al at 2.89 Å and 6 Sr at 3.39 Å [icosahedron]", "Al2": "6 Al (3 at 2.70 and 3 at 2.74 Å) and 3 Ca at 3.32 Å", "Al3": "7 Al at 2.70 to 2.92 Å, 3 Sr (2 at 3.33 and 1 at 3.42 Å) and 2 Ca at 3.59 Å [icosahedron]"}, "lowest_mixture_of_other_formulas": [{"formula": "SrAl4", "space_group": "I4/mmm", "share_of_atoms": 0.625, "formation_energy_eV_per_atom": -0.26, "structure_is_from": "the Materials Project"}, {"formula": "CaAl2", "space_group": "Fd-3m", "share_of_atoms": 0.25, "formation_energy_eV_per_atom": -0.363, "structure_is_from": "the Materials Project"}, {"formula": "SrAl2", "space_group": "Imma", "share_of_atoms": 0.125, "formation_energy_eV_per_atom": -0.3, "structure_is_from": "the Materials Project"}], "energy_above_that_mixture_meV_per_atom": 65}, "structure": {"cell": {"a": 5.75, "c": 27.007}, "sites": [["Sr", "6c", 0, 0, 0.1421], ["Ca", "3a", 0, 0, 0], ["Al", "3b", 0, 0, 0.5], ["Al", "6c", 0, 0, 0.3349], ["Al", "18h", 0.1639, 0.8361, 0.2535]], "relaxed_in": "r²SCAN", "before_relaxation": {"source": "a calculated one from the Alexandria database", "space_group": "R-3m", "cell": {"a": 5.795, "c": 26.948}, "sites": [["Sr", "6c", 0, 0, 0.1417], ["Ca", "3a", 0, 0, 0], ["Al", "3b", 0, 0, 0.5], ["Al", "6c", 0, 0, 0.3351], ["Al", "18h", 0.1635, 0.8365, 0.2534]]}}, "notes_on_the_results": {"notes": ["No moments survive from a start with parallel spins."]}, "run_times": {"relaxation_and_ground_state": ["The learned potential PET-MAD, first guess at the structure, which DFT may not use (12 atoms): 16 s on 4 vCPUs (AMD EPYC).", "r²SCAN single point, 4 runs (12 atoms): from 8 s (196 k-points, light settings) to 13 s (392 k-points) on 4 vCPUs (AMD EPYC), summing to 39 s.", "r²SCAN relaxation (12 atoms, 196 k-points, 5 steps): 9 s on 16 vCPUs (AMD EPYC).", "r²SCAN single point with band energies (12 atoms, 196 k-points, bands at 98 k-points): 9 s on 16 vCPUs (AMD EPYC).", "Together these used 8.5 vCPU-minutes."]}}